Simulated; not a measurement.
{"fragment": "F", "formula": "F", "covered_by": "I*, 3 in the cell, or 2.9 a nm²", "face": "Ir(111)", "about": "Part of a network of reactions for the thermal atomic layer deposition of Ir on itself. The slab was cut from the crystal at rev-vdW-DF2's lattice (a = 3.859 Å), and is 11.1 Å thick, with its lowest 67% of atoms held. In rev-vdW-DF2's tests of this slab with Cl, CO and an adatom, a finer k-mesh than the energies' moved an energy of adsorption by up to 0.02 eV (1.0%), a wider cell (where the site was the same) by 0.05 eV (2.3%), and more held layers by 0.06 eV (2.9%), where the percentages are of those energies' mean size.", "method": "Plane-wave PAW DFT in our DFT code. rev-vdW-DF2 made the structures and vibrations, from starts that learned potentials proposed, and r²SCAN+rVV10, optB88-vdW and RPBE are single points on those structures. optB88-vdW is close kin to rev-vdW-DF2, so their agreement shows little. RPBE has no dispersion, so it binds large fragments too weakly, to the slab and to each other. A star marks what is adsorbed. Energies are electronic, with no zero-point energy unless they say so. PET-MAD ran with D3 dispersion. The slab is Ir96, with its lowest 64 atoms held, in a cell of 1.03 nm² by 27.5 Å, with a dipole correction. Its k-mesh is 2×2 shifted for structures and 3×3 shifted for energies, which are extrapolated from a Gaussian smearing of 0.2 eV. Each energy had a search for lower electronic states. rev-vdW-DF2's also tested for a magnet, and the other methods have spin only where it found one. In a bond or a structure the slab's atoms are marked (s) and the layer's (l), and z is from the slab's highest atom under the layer alone. Atoms count as bonded within 1.22 times the sum of their covalent radii plus 0.1 Å, and hollows of different stacking aren't told apart. Wavenumbers are with the slab held still, so by the reduced mass the stretch of a bond to one of its atoms is too low, by up to about half where that atom is much the lighter. The layer is held still too, so the stretch of a heavy atom's bond to one of its light atoms can be several times too low. The layer's copies are spectators, and whatever the equation names is added to them. Every structure has that same count, which stay whole on the slab but are arranged anew, and its energy is taken against the layer alone, as its own search arranged it, which needn't be the lowest way. What is added can squeeze the spectators into the rest of a small cell, which can cost more than on a wide face at this coverage. Only a metal atom that is added, bare or in a complex, may bond to spectators, and not if one of its ligands is their like. Any other bond to one counts as another species, and so as another step. Whether such a layer would form, or last at a process's temperature, isn't tested here.", "the_layer_alone_in_rev-vdW-DF2": {"copies_by_their_bonds": {"I to 3 Ir": 3}}, "known_errors": ["Against 9 binding energies of H, O and small molecules on Ru, Rh and Ir, derived from measurements, the mean absolute error was 0.33 eV (29% of the mean size) in rev-vdW-DF2, 0.49 (43%) in r²SCAN+rVV10, 0.33 (29%) in optB88-vdW and 0.29 (25%) in RPBE. In rev-vdW-DF2, all of them were too strong. RPBE's error is mostly that of NH₃ and two alkanes, which it binds too weakly or not at all. In rev-vdW-DF2, 7 differences between them of over 0.2 eV (0.61 on average) were 25% off, and 100% had the right sign. So rev-vdW-DF2 missed our pass mark (0.2 eV and 25%, with differences under 50% off and 85% right in sign). Trends between faces are barely tested. No measured case had a halogen, a precursor or a large ligand, or was on Mo or a compound.", "That check is of clean faces. Among spectators only two values were checked, water's binding among O on Ru and CO's barrier to burning among O on Rh (with 0.44 of a layer, against the measured 0.5), and the mean absolute error was 0.18 eV (20% of the mean size) in rev-vdW-DF2, 0.33 (37%) in r²SCAN+rVV10, 0.18 (21%) in optB88-vdW and 0.27 (30%) in RPBE. These are too few for a pass.", "A lower arrangement may exist. A fragment that is no step's reactant has seldom had such a start.", "Of 161 random states and tops on covered faces, a search twice as long from another seed found one lower by over 0.1 eV for 29 (18%), by 1.12 eV at most, and only a higher one for 25. It found one for 1 of the 2 that had none.", "In 14 random cases with no spin in the narrower cells, VASP's r²SCAN+rVV10 gave the saddles' heights over their two ends within 0.008 eV of this program's on average (1.0% of their mean size), and 0.04 eV at worst."], "search": "The learned potential PET-MAD relaxed 56 starts, and then 48 changes to the lowest. Another learned potential relaxed the lowest again. DFT relaxed 3 of the proposed structures.", "reaction": "F(g) → F*", "its_energy_eV": {"covered": {"rev-vdW-DF2": -3.89, "r²SCAN+rVV10": -3.79, "optB88-vdW": -3.87, "RPBE": -3.33, "range": "0.56 eV, 15% of their mean size (0.10 eV without RPBE)", "signs": "agree"}, "clean": {"rev-vdW-DF2": -3.64, "r²SCAN+rVV10": -3.52, "optB88-vdW": -3.62, "RPBE": -3.18}}, "rise_from_the_clean_face_eV": {"rev-vdW-DF2": -0.25, "r²SCAN+rVV10": -0.28, "optB88-vdW": -0.25, "RPBE": -0.15, "range": "0.13 eV, 56% of their mean size (0.03 eV without RPBE)", "signs": "agree"}, "in_rev-vdW-DF2": {"bonded": "F to 1 Ir", "bonded_on_the_clean_face": "F to 1 Ir", "bonds_to_the_slab_Å": {"F1–Ir(s)": [2.0]}, "bader_charge_e": -0.63, "work_function_eV": {"the_layer_alone": 4.5, "with_it": 4.71}, "wavenumbers_cm-1": "141 163 436", "to_the_nearest_spectators_Å": ["F1–I(l) 3.16", "F1–I(l) 3.17", "F1–I(l) 4.07"], "structure_Å": "F1 0.00 0.00 2.03; Ir(s) 0.02 -0.02 0.03; I(l) 0.00 -3.16 2.17; I(l) 2.76 1.55 2.18; I(l) -2.66 3.08 2.23"}, "run_times": ["a search for a fragment's layers with the learned potential PET-MAD (106 atoms): 1,643 s on 16 vCPUs (AMD EPYC).", "anneals by molecular dynamics, and relaxations with a learned potential, and not DFT (99 atoms): 94 s on one shared H100.", "relaxations with a learned potential, and not DFT, 2 runs (99 to 100 atoms): 1 s each on one shared H100.", "rev-vdW-DF2 relaxation of a slab in our DFT code, 7 runs (99 to 100 atoms): 97 to 256 s each on 16 vCPUs (AMD EPYC, Intel Xeon).", "rev-vdW-DF2 single point on a slab in our DFT code, with a search for lower electronic states, 3 runs (99 to 100 atoms): 75 to 567 s each on 16 vCPUs (AMD EPYC, Intel Xeon).", "a search for a fragment's poses with the learned potential PET-MAD (97 atoms): 52 s on 16 vCPUs (AMD EPYC).", "a search for a fragment's poses among spectators with the learned potential PET-MAD (100 atoms): 177 s on 16 vCPUs (AMD EPYC).", "r²SCAN+rVV10 single point on a slab in our DFT code, with a search for lower electronic states, 2 runs (99 to 100 atoms): 211 to 286 s each on 16 vCPUs (AMD EPYC).", "optB88-vdW single point on a slab in our DFT code, with a search for lower electronic states, 2 runs (99 to 100 atoms): 90 to 96 s each on 16 vCPUs (AMD EPYC).", "RPBE single point on a slab in our DFT code, with a search for lower electronic states, 2 runs (99 to 100 atoms): 52 to 61 s each on 16 vCPUs (AMD EPYC, Intel Xeon).", "rev-vdW-DF2 force constants of an adsorbate by finite differences in our DFT code (100 atoms): 257 s on 16 vCPUs (AMD EPYC)."]}